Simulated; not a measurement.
{"formula": "Na2Ti(PO4)2", "space_group": "P-3", "property": "refractive index and optical absorption", "method": {"name": "r²SCAN by independent particles, moved to HSE06's gap, without excitons, local fields, phonons or spin–orbit coupling", "program": "dft", "known_error": "In our tests on 54 crystals with direct gaps over 1.2 eV, it missed the refractive index measured below the gap by 3% on average, while Abbe numbers were about a quarter too high, and absorption near the edge was often only half the measured."}, "notes": ["The onsets share the error of HSE06's gap. In our tests on 35 oxides of early transition metals to which it gave over 4 eV, HSE06's gap was always wider than the measured one, mostly an edge of absorption, by 1.0 eV on average.", "The remaining notes are on the crystal's structure and ground state.", "In a wide-gap oxide of Ti, V, Nb, Ta, Mo or W, the gap in r²SCAN is typically 0 to 15% below the measured edge of absorption, by our tests."], "values": {"refractive_index_at_long_wavelengths": 1.71, "electronic_permittivity": 2.92, "refractive_index_at_589_nm": 1.75, "refractive_index_at_589_nm_by_polarisation": {"across c": 1.75, "along c": 1.74}, "birefringence_at_long_wavelengths": 0.004, "birefringence_at_589_nm": 0.004, "abbe_number": 25, "onset_of_direct_absorption_at_1_per_μm_eV": 4.72, "onset_above_band_gap_eV": 0.07, "onset_of_direct_absorption_at_10_per_μm_eV": 4.75, "direct_absorption_at_589_nm_per_μm": 0, "efficiency_of_an_ideal_solar_cell_0.5_μm_thick_by_direct_absorption_percent": 0.0}, "structure": {"cell": {"a": 4.867, "c": 8.249}, "sites": [["Na", "2d", "1/3", "2/3", 0.3473], ["Ti", "1a", 0, 0, 0], ["P", "2d", "1/3", "2/3", 0.7985], ["O", "2d", "1/3", "2/3", 0.6163], ["O", "6g", 0.0557, 0.3495, 0.862]], "relaxed_in": "r²SCAN", "starting_structure": "a calculated one, made by putting other elements into a structure from the Materials Project or the Crystallography Open Database and relaxing it with the learned potential PET-OMat"}, "ground_state": {"method": "r²SCAN", "program": "dft", "energy_above_hull_meV_per_atom": 16, "magnetic_order": "none"}, "notes_on_the_results": {"notes": ["Every transition is moved up by 1.31 eV, which makes the least direct gap 4.72 eV, as in HSE06. The band gap in HSE06 is 4.65 eV, and without phonons nothing is absorbed between the two.", "The transition across r²SCAN's least direct gap, at L, is weak: its Kane energy 2|p|²/m is 0.27 eV, as a mean over polarisations (0.25 across c and 0.30 along c). The first transition at that point whose mean Kane energy is 1 eV or more lies 3.05 eV higher. But absorption is strong just above that gap, so the transition across the least direct gap doesn't describe the edge.", "Up to 12 eV, the mean ε₂, smoothed by 0.1 eV, has peaks of 4.6 at 5.1 eV, 2.3 at 7.4 eV, 3.8 at 8.9 eV and 1.2 at 10.2 eV."]}, "run_times": {"this_property": ["HSE06 single point with band energies (13 atoms, 36 k-points, bands at 4 k-points): 16 s on 16 vCPUs (Intel Xeon).", "r²SCAN single point with independent-particle optics (13 atoms, 150 k-points, 75-point k-mesh for the optics, 87 bands, k·p interpolation between the k-points): 17 s on 4 vCPUs (AMD EPYC).", "r²SCAN single point with independent-particle optics (13 atoms, 150 k-points, 1 k-point for the optics, 26 empty bands): 10 s on 4 vCPUs (AMD EPYC).", "Together these used 6.1 vCPU-minutes."]}}